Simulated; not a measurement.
{"formula": "NiPdTe4", "space_group": "P2/m", "property": "one free layer's structure and bands, and the energy to peel it off the crystal", "method": {"name": "r²SCAN+rVV10", "program": "dft", "known_error": "In our tests its exfoliation energies lay within the wide scatter of measurements for three crystals and 35% under the one measurement for a fourth, and of gapless layers only graphene has been compared, whose work function it put 0.3 eV too low."}, "notes": ["Energies are for each Å² that the layer has in the crystal.", "The layer's values leave out spin–orbit coupling.", "The shortest contact between the crystal's layers is Te–Te.", "The layer was relaxed with about 14 Å of vacuum between its images, keeping its symmetry, and wasn't tested for distortions or unstable vibrations. Its cell is converged to about 0.3% by its stress, with any steps made between relaxations in fixed cells.", "The space group and the ground state are the bulk crystal's, as are the sizes of the errors in the later notes, though their warnings about the method hold for the layer too."], "values": {"exfoliation_energy_meV_per_Å2": 37.8, "exfoliation_energy_meV_per_atom": 171, "layer_band_gap_eV": 0.0, "layer_states_at_fermi_level_per_eV_per_atom": 0.37, "layer_work_function_eV": 4.57, "layer_magnetic_order": "none", "layer_thickness_between_outermost_nuclei_Å": 2.81, "layer_strain_when_freed_percent": {"least": -2.8, "greatest": -2.2}, "layer_spacing_in_the_crystal_Å": 5.21, "shortest_contact_between_layers_Å": 3.38}, "structure": {"free_layer": {"layer_group_in_its_standard_setting": "p2/m11", "cell": {"a": 3.835, "b": 6.72, "gamma": 90.0}, "columns": ["element", "x", "y", "height_Å"], "atoms": [["Ni", 0.0, 0.0, 0.0], ["Pd", 0.5, 0.5, 0.0], ["Te", 0.0, 0.3182, -1.405], ["Te", 0.5, 0.8443, -1.352], ["Te", 0.5, 0.1557, 1.352], ["Te", 0.0, 0.6818, 1.405]], "relaxed_in": "r²SCAN+rVV10"}, "bulk_crystal": {"cell": {"a": 5.211, "b": 3.947, "c": 6.87, "beta": 89.66}, "sites": [["Ni", "1a", 0, 0, 0], ["Pd", "1f", 0, 0.5, 0.5], ["Te", "2m", 0.2599, 0, 0.3183], ["Te", "2n", 0.2521, 0.5, 0.8427]], "relaxed_in": "r²SCAN+rVV10", "starting_structure": "a calculated one from the Alexandria database"}}, "ground_state": {"method": "r²SCAN+rVV10", "program": "dft", "energy_above_hull_meV_per_atom": 6, "magnetic_order": "none"}, "run_times": {"this_property": ["r²SCAN+rVV10 single point, 15 runs (6 atoms): from 14 s (112 k-points, spin-polarised, cell with vacuum) to 30 s (1,456 k-points) on 16 vCPUs (AMD EPYC), summing to 5.4 min.", "r²SCAN+rVV10 single point, 2 runs (6 atoms, cell with vacuum): 26 s (112 k-points) and 30 s (135 k-points) on 4 vCPUs (AMD EPYC).", "r²SCAN+rVV10 relaxation in a fixed cell, 6 runs (6 atoms, 112 k-points, cell with vacuum): from 13 s to 16 s (both of those: 4 steps) on 16 vCPUs (AMD EPYC), summing to 84 s.", "r²SCAN+rVV10 single point with band energies (6 atoms, 135 k-points, bands at 169 k-points, cell with vacuum): 17 s on 16 vCPUs (AMD EPYC).", "Together these used 1.9 vCPU-hours."]}}